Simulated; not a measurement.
{"film": "amorphous In–Ga–Zn oxide (In:Ga:Zn = 10:1:1)", "defect": "one H in an oxygen vacancy", "method": "Plane-wave PAW DFT in VASP 6.6.1, with the potentials In_d, Ga_d_GW, Zn, O and H, at 450 eV, in a periodic amorphous cell of about 72 metal atoms, made self-consistent at the one k-point (¼, ¼, ¼). Each run begins with a rough one in PBEsol, which in a charged cell gives a BRMIX warning, as it starts from neutral atoms. Every run is a single point at a structure that r²SCAN relaxed in our DFT code, in a cell that a learned potential had quenched. A defect's structure is a minimum from a search about one site. It needn't be the lowest there, nor its charge the stable one. The cell has one defect for about 100 O, and a uniform background cancels any charge. Its O are matched to the perfect film's by the least movement, which also names any vacant site, and a distance from the defect is from the nearest of that site and its H. r²SCAN and LAK are meta-GGAs, and HSE06 is a screened hybrid. A shift is a core electron's binding energy, as XPS sees it, less its element's mean in the perfect cell. An initial-state shift has no hole, and is that of the depth of r²SCAN's 1s level, for the metals too. A shift with the hole comes from the cost in total energy of taking an electron from one atom's O 1s, In 3d, Ga 2p or Zn 2p shell and out of the cell, while the valence electrons relax, without spin, and the atoms and the other core electrons are held. That cost less the 1s level's depth is set against its mean over eight O, or two atoms of that metal, drawn at random from the perfect cell, and the difference is added to the initial-state shift. A defect's cell is aligned with the perfect one on the levels of the half of the atoms that lie furthest from the defect. The atoms described are any hydroxyl's O, the nearest metal to any H on metal and, where electrons are trapped, the nearby metal or pair of metals whose spheres gain most s electrons in r²SCAN. Beside an H, those must also match the metals that hold the electrons in our DFT code. If that leaves no O or no metal, the most changed one is added, which is that within 4 Å whose 1s level the defect moves most, up or down. In, Ga and Zn count as bonded to O within 2.65, 2.35 and 2.5 Å, and to H within 2.45, 2.2 and 2.25, and H to O within 1.3.", "film's_making": "The film is modelled by 7 cubic, periodic and stoichiometric cells of 177 atoms, with no surface and no hydrogen of their own. A learned potential cooled each from a melt, at 30 K/ps from 1,900 to 700 K, at no pressure. Most compositions were cooled more slowly, but those like this one then tend to crystallise. 1 more of this film's cells was dropped for beginning to crystallise. r²SCAN relaxed the cells to zero pressure, though a cube keeps a shear stress of about 1 GPa, and aged them: it put a vacancy (neutral, and +2) or a proton at each O, or a hydride beside each metal atom, relaxed, undid that and relaxed again, and kept any form that was over 0.04 eV lower with no O–O or metal–metal bond. A wider search can still find lower ones. A sputtered or ALD film isn't made so, and its structure may differ.", "known_errors": "An initial-state shift can have the wrong sign beside a defect: in our first 450 or so defects, r²SCAN's hole added 0.4 to 1.0 eV at a hydroxyl, and took 0.3 to 1.0 eV from a metal with trapped electrons, 0.2 ± 0.1 from a hydride's metal and 0.1 ± 0.2 from an O beside a vacancy. Beside a charged defect that was alone, with no free carriers, the shifts would be roughly 0.2 eV higher for each positive charge and lower for each negative one, which can be 100% of them, and that isn't added. The few drawn atoms leave the zero of the shifts with a hole unsure by about 0.04 eV, or 8% of a shift of 0.5 eV. In five defects' cells, a cutoff of 600 eV or four k-points moved r²SCAN's shifts by at most 0.01 eV, or 2% of their mean size. Between gases, such shifts were within about 5% of those of PySCF with all electrons, though each metal had only two or three gases. No larger cell was tried, and no second code has repeated a film.", "lab_check": "Against hydroxyls' measured O 1s shifts in eight crystalline hydroxides and oxyhydroxides, r²SCAN's were 14% (0.16 eV) off on average, mostly too small, which passes our bar of 25%. LAK's and HSE06's were 12% off. In amorphous InGaZnO₄, ZnGa₂O₄ and ZnAl₂O₄, seven separations of O 1s from a metal's line, less the same in that metal's own oxide, were 92% (0.23 eV) off in r²SCAN, which misses that bar, though the sources themselves scatter by 0.1 to 0.3 eV. The shifts of metal–metal bonds in GaSe and InSe had the right sign and were 33% too small, but are too few for a test. No shift at a vacancy or a hydride was checked.", "series": "XPS shifts: single H atoms in oxygen vacancies in amorphous In–Ga–Zn oxide (In:Ga:Zn = 10:1:1)", "cell": {"name": "cell 2, site 141", "atoms_with_no_defect": "In60 Ga6 Zn6 O105", "side_Å": 13.31, "film's_density_g/cm³": 6.57}, "charge": "−1", "hydrogen_is": "H on metal", "metals_about_the_vacant_site_in_the_perfect_film": "In3", "atoms_within_4_Å_of_the_defect_or_described_below,_by_their_numbers_in_this_cell,_xyz_in_Å": "the vacant site: 0.71 1.35 0.03; H 176: 0.00 0.00 0.00; In 8: 1.21 1.45 -1.69; In 3: -0.49 0.50 1.70; In 15: 1.95 3.01 0.72; In 50: 1.73 -1.37 0.39; O 136: 0.62 2.27 2.25; O 115: 1.23 -0.72 2.28; O 116: 2.48 -0.29 -1.19; O 170: -0.89 1.69 -2.17; O 164: -2.19 -1.26 -1.23; O 132: 0.47 -2.86 -0.21; O 148: -2.36 1.59 0.66; In 9: -2.56 0.78 -1.35; O 123: -1.95 -0.99 2.12; O 84: 3.39 1.58 1.50; O 97: -0.48 4.38 -0.12; O 137: 1.23 3.31 -2.90; In 57: -2.86 -2.22 0.49; In 41: -1.10 3.77 -2.07; In 40: 2.66 0.56 3.16; O 112: 2.43 4.66 -0.59; O 129: 1.28 0.63 -3.70", "about_this_form": ["In r²SCAN this form's highest filled level lies over the conduction edge or within 0.3 eV of it, so in a larger cell the band may take its electrons.", "Its H is bonded as at charge +1, and metals nearby trap the two further electrons. Except in Ga-rich films with no In, such forms nearly always lie over their site's form at +1 in HSE06, even with the Fermi level at the conduction edge."], "atoms": [{"line": "O 1s of atom 137", "is": "the most changed O within 4 Å", "neighbours_(and_how_many_O_each_metal_has)": "In at 2.12 Å (5 O), In at 2.13 Å (6 O), In at 2.22 Å (4 O), In at 2.52 Å (6 O)", "from_the_defect_Å": 3.56, "in_the_perfect_film": "In at 2.16 Å (5 O), In at 2.17 Å (6 O), In at 2.17 Å (5 O), In at 2.41 Å (6 O)", "moved_from_there_Å": 0.21, "initial-state_shift_in_r²SCAN_eV": -0.41, "of_which_the_change_from_the_perfect_film_eV": -0.43, "shift_with_the_hole_eV": {"r²SCAN": -0.63, "LAK": -0.69, "HSE06": -0.71}}, {"line": "In 3d of atom 3", "is": "the nearest metal to an H on metal", "neighbours": "O at 2.13, 2.15, 2.18, 2.36 and 2.41 Å; H at 1.84 Å; nearest metal In at 3.00 Å", "from_the_defect_Å": 1.84, "in_the_perfect_film": "O at 2.14, 2.15, 2.16, 2.18, 2.30 and 2.43 Å; nearest metal In at 2.99 Å", "moved_from_there_Å": 0.19, "initial-state_shift_in_r²SCAN_eV": 0.29, "of_which_the_change_from_the_perfect_film_eV": 0.01, "shift_with_the_hole_eV": {"r²SCAN": 0.07, "LAK": 0.06, "HSE06": 0.02}}, {"line": "In 3d of atom 15", "is": "a metal with a share of the trapped electrons", "neighbours": "O at 2.15, 2.16, 2.17 and 2.39 Å; nearest metal In at 2.96 Å", "from_the_defect_Å": 2.18, "in_the_perfect_film": "O at 2.10, 2.11, 2.18, 2.19, 2.38 and 2.59 Å; nearest metal In at 3.34 Å", "moved_from_there_Å": 0.27, "s_electrons_gained_in_r²SCAN": 0.12, "initial-state_shift_in_r²SCAN_eV": 0.29, "of_which_the_change_from_the_perfect_film_eV": 0.03, "shift_with_the_hole_eV": {"r²SCAN": -0.51, "LAK": -0.56, "HSE06": -0.62}}, {"line": "In 3d of atom 8", "is": "a metal with a share of the trapped electrons", "neighbours": "O at 2.17, 2.17, 2.21 and 2.22 Å; nearest metal In at 2.96 Å", "from_the_defect_Å": 1.8, "in_the_perfect_film": "O at 2.03, 2.07, 2.15, 2.16 and 2.19 Å; nearest metal In at 3.08 Å", "moved_from_there_Å": 0.45, "s_electrons_gained_in_r²SCAN": 0.09, "initial-state_shift_in_r²SCAN_eV": 0.11, "of_which_the_change_from_the_perfect_film_eV": 0.07, "shift_with_the_hole_eV": {"r²SCAN": -0.76, "LAK": -0.83, "HSE06": -0.9}}], "other_atoms_within_4_Å": {"columns": "the atom (and its neighbours), its distance from the defect in Å, its initial-state shift in r²SCAN, and the change in that from the perfect film, in eV", "rows": ["In 50 (4 O and 1 H, was 4 O) 2.24 0.42 -0.21", "O 136 (In2Ga) 2.40 0.27 0.10", "O 115 (In3) 2.68 -0.04 -0.13", "O 116 (In3) 2.71 0.28 -0.24", "O 170 (In3, was In3Zn) 2.74 -0.10 -0.35", "O 164 (In3) 2.81 0.37 -0.15", "O 132 (In2Ga) 2.91 0.32 -0.04", "O 148 (In4) 2.92 0.00 -0.14", "In 9 (5 O) 3.00 -0.13 -0.16", "O 123 (In4) 3.04 -0.18 0.02", "O 84 (In3) 3.07 -0.19 0.03", "O 97 (In3, was In4) 3.25 -0.59 -0.33", "In 57 (5 O) 3.65 0.07 -0.05", "In 41 (6 O) 3.68 -0.35 -0.36", "In 40 (5 O) 3.77 -0.17 -0.03", "O 112 (In4) 3.78 -0.04 -0.20", "O 129 (In3) 3.84 -0.29 -0.26"]}, "initial-state_shifts_in_r²SCAN_of_the_cell's_104_O": {"mean_change_from_the_perfect_film_of_the_13_within_4_Å_eV": -0.16, "greatest_eV": {"here": 0.98, "at_the_same_sites_in_the_perfect_film": 1.03}, "number_over_+0.8_eV": {"here": 2, "at_the_same_sites_in_the_perfect_film": 2}}, "rough_addition_to_the_shifts_beside_the_defect_if_it_were_alone,_with_no_background_or_free_carriers,_as_a_point_charge_in_the_film's_calculated_static_permittivity_eV": -0.17, "mean_seconds_for_one_hole_on_16_vCPUs,_with_the_last_two_starting_from_r²SCAN's_orbitals": {"the start in PBEsol": 308, "r²SCAN": 444, "LAK": 645, "HSE06": 2836}, "run_times": ["r²SCAN ground state, with core levels and field gradients, in VASP, 2 runs (177 atoms): 601 to 630 s each on 16 vCPUs (AMD EPYC, Intel Xeon).", "single points with a core hole in r²SCAN, then LAK, then HSE06, in VASP, 4 runs (177 atoms): 3,702 to 4,955 s each on 16 vCPUs (AMD EPYC, Intel Xeon).", "LAK ground state, with core levels and field gradients, in VASP (177 atoms): 1,178 s on 16 vCPUs (AMD EPYC).", "HSE06 ground state, with core levels and field gradients, in VASP (177 atoms): 3,055 s on 16 vCPUs (AMD EPYC)."]}